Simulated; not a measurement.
{"formula": "Sc8AsP3Se4", "space_group": "R-3m", "property": "Bader charges", "method": {"name": "r²SCAN, with Bader's analysis of the density", "program": "our DFT code", "known_error": "In our tests on over 100 crystals, our DFT code's and VASP's mean charges of an element differed by 0.01 e in the median, and by about 0.3 e at most, in perchlorates, where our DFT code's match a calculation with all the electrons."}, "notes": ["A Bader charge is not an oxidation state: in a salt it's usually smaller, and in an alloy it also counts how the atoms share the space.", "Our own script averages the atoms' charges, and gives any maximum of the density on a bond between two like atoms of a non-metal or metalloid to those atoms.", "Electrons between the atoms, as in an electride, count as an atom's unless the density has a maximum there."], "values": {"mean_charges_e": {"Sc": 1.66, "As": -1.8, "P": -1.93, "Se": -1.42}, "mean_basin_volumes_Å3": {"Sc": 11.0, "As": 29.0, "P": 27.6, "Se": 29.4}}, "structure": {"cell": {"a": 7.614, "c": 18.972}, "sites": [["Sc", "6c", 0, 0, 0.2584], ["Sc", "18h", 0.1636, 0.8364, 0.5905], ["As", "3a", 0, 0, 0], ["P", "9e", 0.5, 0, 0], ["Se", "3b", 0, 0, 0.5], ["Se", "9d", 0.5, 0, 0.5]], "relaxed_in": "r²SCAN", "starting_structure": "a calculated one from the Alexandria database"}, "ground_state": {"method": "r²SCAN", "program": "our DFT code", "energy_above_hull_meV_per_atom": 12, "magnetic_order": "none"}, "run_times": {"this_property": ["Our DFT code, r²SCAN single point with Bader charges (16 atoms, 9×9×9 k-mesh): 26 s on 16 vCPUs (AMD EPYC)."]}}